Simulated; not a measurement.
{"formula": "AgPd3O6", "space_group": "Cmmm", "property": "magnetocrystalline anisotropy and orbital moments", "method": {"name": "r²SCAN with spin–orbit coupling, by second variation with a local stand-in for r²SCAN's exchange–correlation kernel in the spins' response", "program": "dft", "known_error": "On 20 ferromagnetic metals in our tests, given their measured structures and orders, it had the measured easy direction for 15 and the anisotropy constant within a factor of two for 10, but another order can reverse its sign."}, "notes": ["These values belong to the calculated collinear order, which may well not be the real one, and another order would have others.", "The finest k-mesh has 3,456 points, with 73 empty bands and a smearing of 0.1 eV.", "An element's sites are numbered as they come in the structure.", "The remaining notes are on the crystal's structure and ground state.", "Without a U, r²SCAN can turn an insulating oxide or halide with moments into a metal.", "r²SCAN can give a metal moments that are too large, or that the real one lacks, and can choose the wrong order."], "structure": {"cell": {"a": 7.262, "b": 10.221, "c": 3.081}, "sites": [["Ag", "2a", 0, 0, 0], ["Pd", "2b", 0.5, 0, 0], ["Pd", "4f", 0.25, 0.25, 0.5], ["O", "4j", 0, 0.1617, 0.5], ["O", "8p", 0.2012, 0.3711, 0]], "relaxed_in": "r²SCAN", "starting_structure": "a calculated one from the Open Quantum Materials Database"}, "values": {"anisotropy_constant_MJ_per_m3": null}, "ground_state": {"method": "r²SCAN", "program": "dft", "energy_above_hull_meV_per_atom": 0, "magnetic_order": "ferromagnetic"}, "notes_on_the_results": {"notes": ["None of the figures below is given as a value, since it is an oxide or a halide that comes out as a metal, which is often false and then spoils the anisotropy.", "Spin–orbit coupling is added to the collinear state by second variation. In r²SCAN the spin moments within atomic spheres are Ag 0.30, Pd1 0.04, O1 0.19 μB. The net spin moment gives μ₀M = 0.08 T.", "The easiest direction comes out as c. Spins along b cost 0.0025 meV per magnetic atom more, and along a, the hardest, 0.2384. The barrier between the first two is K = 0.0035 MJ/m³, to within about 0.0071 from the k-points and their smearing.", "Orbital moments within atomic spheres, in second variation, with the spins along c and then along b, and positive where parallel to the atom's spin: Ag 0.028 and 0.030; Pd1 0.001 and 0.008; O1 0.001 and 0.002 μB."]}, "run_times": {"this_property": ["r²SCAN single point with force-theorem magnetic anisotropy, 2 runs (10 atoms, 432 k-points, spin-polarised): 36 s and 1.8 min (3,456-point k-mesh for the non-self-consistent bands) on 16 vCPUs (AMD EPYC).", "pymatgen, Ewald sums of magnetic dipoles: 2 s on 4 vCPUs (AMD EPYC).", "Together these used 38 vCPU-minutes."]}}